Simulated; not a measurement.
{"material": "amorphous Si₈₆Mg₁₄ oxynitride with 25% N", "nominal_atomic_percent": {"Mg": 5.28, "N": 15.58, "O": 46.73, "Si": 32.41}, "how_its_cells_were_made": "The learned potential PET-MAD-S 1.6 cooled 6 melts of about 102 atoms (starting temperature 3700 to 4200 K) at 82 to 92 K/ps, with its pressure corrected to DFT's, to 45% of their starting temperature, and then to 300 K in a few ps. VASP, in r²SCAN+rVV10 without spin, then relaxed each glass's atoms and volume at 0 K. Springs kept the hot anions from pairing. So fast a quench leaves more disorder than a real glass has, and the composition may really crystallise or unmix.", "cell": "Number 2 of 6. One cell's values scatter about the glass's.", "atoms_in_the_cell": {"Mg": 6, "N": 16, "O": 48, "Si": 33}, "structure": {"method": "A learned potential's quench, last relaxed in r²SCAN+rVV10 by our DFT code.", "cubic_cell_side_angstrom": 10.958, "positions_angstrom": {"Mg": [[5.0, 0.64, 0.93], [2.83, 8.47, 7.4], [4.8, 6.39, 9.63], [9.45, 3.39, 3.3], [6.43, 3.95, 8.92], [1.26, 3.13, 4.77]], "N": [[6.71, 1.89, 8.66], [4.56, 8.43, 8.88], [8.64, 9.44, 5.02], [9.5, 2.24, 8.16], [10.76, 0.27, 6.32], [10.35, 9.06, 0.6], [4.54, 9.57, 0.75], [3.95, 8.93, 3.49], [2.17, 10.36, 7.41], [7.49, 3.1, 3.68], [4.83, 6.62, 5.29], [1.46, 6.94, 7.28], [6.8, 7.63, 6.83], [2.66, 2.83, 3.34], [8.65, 10.91, 7.55], [6.59, 8.45, 4.19]], "O": [[10.95, 3.75, 9.72], [1.83, 1.79, 8.92], [9.88, 6.05, 7.23], [2.16, 1.62, 5.94], [2.83, 4.91, 5.69], [6.74, 4.79, 5.94], [4.52, 2.74, 5.4], [10.17, 8.64, 6.98], [1.23, 6.0, 1.32], [8.28, 4.5, 9.02], [10.24, 5.03, 2.92], [1.83, 10.29, 4.67], [6.97, 0.32, 3.7], [5.39, 5.58, 7.97], [3.18, 0.33, 2.51], [10.58, 7.44, 9.3], [7.51, 2.18, 6.17], [9.77, 6.38, 0.68], [0.39, 5.14, 5.41], [6.1, 10.33, 7.65], [8.82, 2.71, 10.77], [10.85, 7.67, 2.8], [2.76, 6.21, 3.45], [4.52, 8.9, 6.2], [2.59, 10.23, 9.97], [1.06, 1.51, 1.52], [10.86, 2.07, 3.85], [4.31, 1.3, 7.55], [1.43, 4.07, 7.57], [3.67, 7.14, 1.2], [4.98, 0.18, 9.83], [3.57, 2.19, 0.7], [1.94, 8.98, 1.76], [8.76, 6.68, 5.03], [8.25, 8.32, 10.6], [8.09, 9.55, 2.15], [4.2, 0.26, 5.0], [9.39, 1.49, 1.96], [2.57, 4.04, 9.93], [5.08, 4.35, 10.35], [0.11, 0.01, 9.12], [4.73, 4.55, 3.73], [5.15, 2.0, 2.91], [3.43, 4.62, 1.36], [6.91, 1.54, 1.36], [8.43, 0.02, 10.89], [9.13, 4.09, 5.39], [10.89, 10.43, 2.8]], "Si": [[10.17, 0.7, 7.95], [7.57, 3.53, 5.29], [4.16, 9.69, 10.08], [0.34, 9.04, 2.01], [8.71, 9.54, 0.65], [1.4, 3.36, 9.03], [8.41, 1.45, 0.65], [3.78, 5.58, 4.53], [6.76, 1.79, 3.03], [3.82, 1.45, 6.05], [5.58, 0.73, 8.41], [5.95, 6.08, 6.54], [1.74, 0.12, 8.87], [9.51, 10.02, 6.35], [1.44, 0.08, 6.08], [9.37, 3.43, 9.38], [9.79, 7.67, 10.67], [2.56, 1.8, 2.04], [3.26, 10.44, 3.92], [4.24, 3.02, 3.81], [10.79, 7.32, 7.71], [3.73, 3.76, 0.05], [5.6, 8.81, 7.49], [7.58, 9.78, 3.68], [9.75, 5.55, 5.69], [1.55, 5.4, 6.61], [10.71, 6.22, 2.01], [7.98, 1.56, 7.61], [2.73, 5.97, 1.84], [10.85, 1.07, 2.59], [3.56, 8.7, 1.77], [7.79, 7.96, 5.39], [4.98, 8.24, 4.7]]}}, "density": {"method": "The volume that VASP's r²SCAN+rVV10 gave after the learned potential's quench.", "known_error": "It was 4% from the measured density (root mean square) in 45 oxide glasses and dense films.", "g_per_cm3": 2.61}, "thermal_conductivity": {"method": "Calculated by the harmonic theory of Allen and Feldman, in r²SCAN+rVV10 without spin, by our plane-wave PAW DFT code. That relaxed the cell's atoms again at its volume, to 0.003 eV/Å, and found its force constants by perturbation theory, at 500 eV and Γ. They were interpolated to 4×4×4 wavevectors, with the long-ranged forces of the Born charges. A mode's diffusivity sums its couplings to the others by the heat flux, and we gave that sum's delta function a Gaussian's standard deviation of 1.5 meV, which is four spacings of the lower half of the modes. The modes have Bose–Einstein statistics, and the structure is frozen at every temperature. Anharmonicity, the long free paths of sound waves, any electrons' heat and a film's interfaces are left out.", "known_error": "It usually reads low, and it failed its check on films. For about 55 bulk oxide glasses at room temperature, it gave a median 0.8 of the measured value, and 0.65 to 1.1 for eight in ten. About a quarter of those were measured as diffusivities, which we multiplied by our own heat capacities. For 19 oxide and nitride films the median was 0.8 too, but that range was 0.5 to 1.6, and it predicted the changes between one laboratory's films no better than assuming none. In–Zn and In–Ga–Zn oxides read 0.45 to 0.75, and no oxide of Hf or Zr could be checked. Other temperatures are nearly unchecked, and the cold values can be much lower still, as Si₃N₄'s was at 100 K.", "at_300_k_w_per_m_k": 0.98, "along_x_y_and_z_at_300_k_w_per_m_k": [0.959, 1.04, 0.938], "by_temperature_w_per_m_k": {"100 K": 0.435, "150 K": 0.639, "200 K": 0.787, "250 K": 0.897, "300 K": 0.98, "400 K": 1.09, "500 K": 1.17, "600 K": 1.21}}, "dielectric_response": {"method": "Perturbation theory in r²SCAN+rVV10 by our DFT code, on a shifted 2×2×2 mesh, with the ions' part from the harmonic modes at Γ. One soft mode can dominate that part in a cell.", "known_error": "These weren't themselves checked against measurements. In 356 oxide cells both constants were a median 2% above those of a method in VASP, whose static constant erred by about 25% against measured oxides. That one was 1.6 to 1.8 times too high for five of nine films with much La or Zr, and only 0.4 to 0.6 of the four highest measured constants, those of Nb₂O₅, SrTa₂O₆, LaLuO₃ and a bismuth borate.", "electronic_dielectric_constant": 2.69, "static_dielectric_constant": 5.66, "mean_born_charges_e": {"Mg": 2.06, "N": -2.03, "O": -1.75, "Si": 3.16}}, "run_times": ["r²SCAN+rVV10 relaxation, perturbation theory with a field and Allen–Feldman sums in our DFT code (103 atoms): 394 s on 16 vCPUs (AMD EPYC)."]}